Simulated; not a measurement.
{"series": "Trapped holes in amorphous In–Ga–Zn oxides with Ga:Zn = 1:2", "what_changes": "In's share of the cations, and the rate of cooling where the members' names differ in it", "about": "These values are gathered from the members' own records, and the series may have further members that aren't given here. A pair of members is compared in the methods that have both. The methods disagree on it if two put it in opposite orders, each by more than any stated margin, and it's otherwise too close to tell if one is within that margin. Signs are counted likewise. A percentage is null where the mean size is within the margin. Agreement between methods doesn't show that they're right.", "quantities": [{"quantity": "the mean over sites of the level (+2/0) from the conduction edge, in eV", "methods_and_checks": ["Plane-wave PAW DFT in our DFT code, in periodic amorphous cells of about 72 metal atoms that a learned potential quenched and r²SCAN relaxed. r²SCAN found the structures, and the hybrids are single points there. DD-PBE0 has 1/ε∞ of exact exchange, and HISS is a double range-separated hybrid. Each site is an O that was chosen for having the largest share of its cell's highest filled level in r²SCAN. \"HSE06, relaxed\" is no single point, but has each structure converged again in HSE06. At each charge DFT relaxed starting structures about the site. Where a first round of those gave a form of the wanted sort, with an even number of electrons, a learned potential proposed more. The lowest form of that sort was taken, which needn't be the lowest in the cell. Where hops were searched, it then settled, step by step, into any lower minimum that it reaches with its charge kept, either over less than 0.2 eV or, if that minimum is no hop away, by a way no higher than its lowest hop. The film wasn't annealed about it. No atom comes or goes, and charge 0 is the perfect film. At +2 two O are bonded, as a peroxide. The first starts lay within about 3.5 Å of the chosen O, and were followed wherever they relaxed to. At +1 one hole is trapped, within 4.2 Å of the chosen O, and may lie on other atoms. A single hole counts as trapped if two atoms have at least 0.45 of its spin in r²SCAN, by Hirshfeld's moments. r²SCAN tends to spread a hole, and to distort the film too little about it. It may find none where a hybrid would, and the hybrids' single points may bind one too weakly. That, or a missed form, would make the correlation energy U too low. So a hole was also relaxed in HSE06 directly, with the metals pushed back from one O near the defect, and the spin set there. It began from r²SCAN's lowest minimum, or from the form with no hole, and r²SCAN's starts may include its result. In \"HSE06, relaxed\", levels and comparisons between sites take the lower of the two forms, unless that hole went over 4.2 Å away. Where it's over 0.1 eV the lower, those comparisons leave out the other methods' values that involve this charge, as a film's means always do. They leave out those values in every method where HSE06's hole didn't stay at the defect, and r²SCAN's lies over 0.2 eV above one that spread or went elsewhere. A formation energy has the Fermi level at the same method's conduction edge and has Kumagai and Oba's correction for a charge's images. A level (q/q′) is the Fermi level at which those charges' lowest forms tie. Unless they say otherwise, levels are counted from the same method's conduction edge in the perfect cell, with its atoms at rest, so a positive one is in the band. The valence edge is that cell's highest filled level, and a level under it means that the holes would rather be in the band. Two charges' forms may lie at different places, and what is calculated from both then includes the energy of that move. A site that has no such form, as one that traps nothing, has no value. Two sites that lead to one form count once. The methods share their sites, so they can agree on a difference that is only the sites' scatter. At 30 sites of ten such defects in three compositions, r²SCAN's search was repeated with up to twice the starts and other random shakes. Of their 55 forms, 51 kept their energy within 0.05 eV. The other four differed by 0.3 to 0.5 eV (20 to 35% of r²SCAN's mean gap), two each way, so a search can miss a lower form. In cells four times as large, relaxed again in r²SCAN at the lower cutoff and with no new search, 55 formation energies moved by 0.13 eV, and 39 levels by 0.12 (root mean squares; both about 9% of that gap). Those of charged added O, of two holes and of two trapped electrons moved by up to 0.5. One lone hole spread further there. At the same structures, 16 r²SCAN levels differed in VASP by 0.04 eV, and 47 formation energies by 0.08 (root mean squares; 3 and 6% of that gap). From each method's conduction edge, 27 two-electron levels of added O, and of N, F or Cl in an O's place, lay on average 0.60 eV higher in r²SCAN than in the RPA with G₀W₀'s edge, and 0.42 higher in HSE06 (20 and 14% of G₀W₀'s gap). DD-PBE0's and HISS's differed from the RPA's by 2 and 4% of it (root mean squares). No energy or level of this defect in an amorphous film was compared with a measurement, so those and their trends with composition are unchecked. We found no sound measured energy of a peroxide of In, Ga or Zn. In crystals, the enthalpies of making Li₂O₂, SrO₂ and BaO₂ from their metals' oxides and O₂ were compared with measured ones, at 298 K and with r²SCAN's harmonic modes. HSE06's were too high by 0.29 eV for each added O (a root mean square; 49% of their size), which misses our bar of 0.2 eV, DD-PBE0's by 49%, HISS's by 41% and r²SCAN's by 27%. HSE06's changes between metals were off by 17% of the measured changes, within our bar of 50%. In crystalline β-Ga₂O₃ a spin resonance is put down to a hole that traps itself on one O, though that is disputed. r²SCAN's search found none there, which is a miss. HSE06's direct relaxation was added after that, and so doesn't count, but traps one, with its level 0.14 eV (3% of the gap) over the valence edge. HSE06's gap of amorphous InGaZnO₄ is 21% under measured ones, and DD-PBE0's and HISS's are 8 to 9% over."], "members": [{"member": "In:Ga:Zn = 0:1:2, cooled at 30 K/ps", "note": "Over 7 of 7 sites, with a standard error of about 0.10.", "r²SCAN": -1.9, "HSE06": -2.16, "DD-PBE0": -2.68, "HISS": -2.58, "HSE06, relaxed": -2.17}, {"member": "In:Ga:Zn = 1:3:6, cooled at 10 K/ps", "note": "Over 8 of 8 sites, with a standard error of about 0.08.", "r²SCAN": -1.74, "HSE06": -1.99, "DD-PBE0": -2.45, "HISS": -2.44, "HSE06, relaxed": -2.0}, {"member": "In:Ga:Zn = 1:1:2, cooled at 30 K/ps", "note": "Over 8 of 8 sites, with a standard error of about 0.04.", "r²SCAN": -1.59, "HSE06": -1.81, "DD-PBE0": -2.24, "HISS": -2.28, "HSE06, relaxed": -1.83}, {"member": "In:Ga:Zn = 2:1:2, cooled at 10 K/ps", "note": "Over 7 of 7 sites, with a standard error of about 0.10.", "r²SCAN": -1.3, "HSE06": -1.49, "DD-PBE0": -1.86, "HISS": -1.96, "HSE06, relaxed": -1.51}, {"member": "In:Ga:Zn = 3:1:2, cooled at 10 K/ps", "note": "Over 6 of 7 sites, with a standard error of about 0.06.", "r²SCAN": -1.12, "HSE06": -1.26, "DD-PBE0": -1.6, "HISS": -1.69, "HSE06, relaxed": -1.29}], "agreement": {"margin": 0.15, "all methods": {"on_each_member's_sign": {"agree": 5, "disagree": 0}, "on_each_pair's_order": {"agree": 8, "disagree": 0, "too_close_to_tell": 2}}, "HSE06 against r²SCAN": {"on_each_member's_sign": {"agree": 5, "disagree": 0}, "on_each_pair's_order": {"agree": 9, "disagree": 0, "too_close_to_tell": 1}, "mean_difference": -0.212, "mean_absolute_difference_as_percent_of_the_mean_size": 13.9, "mean_absolute_difference_in_changes_between_members_as_percent_of_their_mean_size": 15.0}, "DD-PBE0 against r²SCAN": {"on_each_member's_sign": {"agree": 5, "disagree": 0}, "on_each_pair's_order": {"agree": 9, "disagree": 0, "too_close_to_tell": 1}, "mean_difference": -0.636, "mean_absolute_difference_as_percent_of_the_mean_size": 41.6, "mean_absolute_difference_in_changes_between_members_as_percent_of_their_mean_size": 37.5}, "HISS against r²SCAN": {"on_each_member's_sign": {"agree": 5, "disagree": 0}, "on_each_pair's_order": {"agree": 8, "disagree": 0, "too_close_to_tell": 2}, "mean_difference": -0.66, "mean_absolute_difference_as_percent_of_the_mean_size": 43.1, "mean_absolute_difference_in_changes_between_members_as_percent_of_their_mean_size": 14.5}, "HSE06, relaxed against r²SCAN": {"on_each_member's_sign": {"agree": 5, "disagree": 0}, "on_each_pair's_order": {"agree": 9, "disagree": 0, "too_close_to_tell": 1}, "mean_difference": -0.23, "mean_absolute_difference_as_percent_of_the_mean_size": 15.0, "mean_absolute_difference_in_changes_between_members_as_percent_of_their_mean_size": 12.5}}}, {"quantity": "the mean over sites of the level (+2/+1) from the conduction edge, in eV", "methods_and_checks": ["Plane-wave PAW DFT in our DFT code, in periodic amorphous cells of about 72 metal atoms that a learned potential quenched and r²SCAN relaxed. r²SCAN found the structures, and the hybrids are single points there. DD-PBE0 has 1/ε∞ of exact exchange, and HISS is a double range-separated hybrid. Each site is an O that was chosen for having the largest share of its cell's highest filled level in r²SCAN. \"HSE06, relaxed\" is no single point, but has each structure converged again in HSE06. At each charge DFT relaxed starting structures about the site. Where a first round of those gave a form of the wanted sort, with an even number of electrons, a learned potential proposed more. The lowest form of that sort was taken, which needn't be the lowest in the cell. Where hops were searched, it then settled, step by step, into any lower minimum that it reaches with its charge kept, either over less than 0.2 eV or, if that minimum is no hop away, by a way no higher than its lowest hop. The film wasn't annealed about it. No atom comes or goes, and charge 0 is the perfect film. At +2 two O are bonded, as a peroxide. The first starts lay within about 3.5 Å of the chosen O, and were followed wherever they relaxed to. At +1 one hole is trapped, within 4.2 Å of the chosen O, and may lie on other atoms. A single hole counts as trapped if two atoms have at least 0.45 of its spin in r²SCAN, by Hirshfeld's moments. r²SCAN tends to spread a hole, and to distort the film too little about it. It may find none where a hybrid would, and the hybrids' single points may bind one too weakly. That, or a missed form, would make the correlation energy U too low. So a hole was also relaxed in HSE06 directly, with the metals pushed back from one O near the defect, and the spin set there. It began from r²SCAN's lowest minimum, or from the form with no hole, and r²SCAN's starts may include its result. In \"HSE06, relaxed\", levels and comparisons between sites take the lower of the two forms, unless that hole went over 4.2 Å away. Where it's over 0.1 eV the lower, those comparisons leave out the other methods' values that involve this charge, as a film's means always do. They leave out those values in every method where HSE06's hole didn't stay at the defect, and r²SCAN's lies over 0.2 eV above one that spread or went elsewhere. A formation energy has the Fermi level at the same method's conduction edge and has Kumagai and Oba's correction for a charge's images. A level (q/q′) is the Fermi level at which those charges' lowest forms tie. Unless they say otherwise, levels are counted from the same method's conduction edge in the perfect cell, with its atoms at rest, so a positive one is in the band. The valence edge is that cell's highest filled level, and a level under it means that the holes would rather be in the band. Two charges' forms may lie at different places, and what is calculated from both then includes the energy of that move. A site that has no such form, as one that traps nothing, has no value. Two sites that lead to one form count once. The methods share their sites, so they can agree on a difference that is only the sites' scatter. At 30 sites of ten such defects in three compositions, r²SCAN's search was repeated with up to twice the starts and other random shakes. Of their 55 forms, 51 kept their energy within 0.05 eV. The other four differed by 0.3 to 0.5 eV (20 to 35% of r²SCAN's mean gap), two each way, so a search can miss a lower form. In cells four times as large, relaxed again in r²SCAN at the lower cutoff and with no new search, 55 formation energies moved by 0.13 eV, and 39 levels by 0.12 (root mean squares; both about 9% of that gap). Those of charged added O, of two holes and of two trapped electrons moved by up to 0.5. One lone hole spread further there. At the same structures, 16 r²SCAN levels differed in VASP by 0.04 eV, and 47 formation energies by 0.08 (root mean squares; 3 and 6% of that gap). From each method's conduction edge, 27 two-electron levels of added O, and of N, F or Cl in an O's place, lay on average 0.60 eV higher in r²SCAN than in the RPA with G₀W₀'s edge, and 0.42 higher in HSE06 (20 and 14% of G₀W₀'s gap). DD-PBE0's and HISS's differed from the RPA's by 2 and 4% of it (root mean squares). No energy or level of this defect in an amorphous film was compared with a measurement, so those and their trends with composition are unchecked. We found no sound measured energy of a peroxide of In, Ga or Zn. In crystals, the enthalpies of making Li₂O₂, SrO₂ and BaO₂ from their metals' oxides and O₂ were compared with measured ones, at 298 K and with r²SCAN's harmonic modes. HSE06's were too high by 0.29 eV for each added O (a root mean square; 49% of their size), which misses our bar of 0.2 eV, DD-PBE0's by 49%, HISS's by 41% and r²SCAN's by 27%. HSE06's changes between metals were off by 17% of the measured changes, within our bar of 50%. In crystalline β-Ga₂O₃ a spin resonance is put down to a hole that traps itself on one O, though that is disputed. r²SCAN's search found none there, which is a miss. HSE06's direct relaxation was added after that, and so doesn't count, but traps one, with its level 0.14 eV (3% of the gap) over the valence edge. HSE06's gap of amorphous InGaZnO₄ is 21% under measured ones, and DD-PBE0's and HISS's are 8 to 9% over."], "members": [{"member": "In:Ga:Zn = 0:1:2, cooled at 30 K/ps", "note": "Over 6 of 7 sites, with a standard error of about 0.20.", "HSE06, relaxed": -2.05}, {"member": "In:Ga:Zn = 1:3:6, cooled at 10 K/ps", "note": "Over 8 of 8 sites, with a standard error of about 0.14.", "HSE06, relaxed": -1.75}, {"member": "In:Ga:Zn = 1:1:2, cooled at 30 K/ps", "note": "Over 8 of 8 sites, with a standard error of about 0.07.", "HSE06, relaxed": -1.68}, {"member": "In:Ga:Zn = 2:1:2, cooled at 10 K/ps", "note": "Over 7 of 7 sites, with a standard error of about 0.15.", "HSE06, relaxed": -1.21}, {"member": "In:Ga:Zn = 3:1:2, cooled at 10 K/ps", "note": "Over 6 of 7 sites, with a standard error of about 0.14.", "HSE06, relaxed": -1.06}]}, {"quantity": "the mean over sites of the level (+1/0) from the conduction edge, in eV", "methods_and_checks": ["Plane-wave PAW DFT in our DFT code, in periodic amorphous cells of about 72 metal atoms that a learned potential quenched and r²SCAN relaxed. r²SCAN found the structures, and the hybrids are single points there. DD-PBE0 has 1/ε∞ of exact exchange, and HISS is a double range-separated hybrid. Each site is an O that was chosen for having the largest share of its cell's highest filled level in r²SCAN. \"HSE06, relaxed\" is no single point, but has each structure converged again in HSE06. At each charge DFT relaxed starting structures about the site. Where a first round of those gave a form of the wanted sort, with an even number of electrons, a learned potential proposed more. The lowest form of that sort was taken, which needn't be the lowest in the cell. Where hops were searched, it then settled, step by step, into any lower minimum that it reaches with its charge kept, either over less than 0.2 eV or, if that minimum is no hop away, by a way no higher than its lowest hop. The film wasn't annealed about it. No atom comes or goes, and charge 0 is the perfect film. At +2 two O are bonded, as a peroxide. The first starts lay within about 3.5 Å of the chosen O, and were followed wherever they relaxed to. At +1 one hole is trapped, within 4.2 Å of the chosen O, and may lie on other atoms. A single hole counts as trapped if two atoms have at least 0.45 of its spin in r²SCAN, by Hirshfeld's moments. r²SCAN tends to spread a hole, and to distort the film too little about it. It may find none where a hybrid would, and the hybrids' single points may bind one too weakly. That, or a missed form, would make the correlation energy U too low. So a hole was also relaxed in HSE06 directly, with the metals pushed back from one O near the defect, and the spin set there. It began from r²SCAN's lowest minimum, or from the form with no hole, and r²SCAN's starts may include its result. In \"HSE06, relaxed\", levels and comparisons between sites take the lower of the two forms, unless that hole went over 4.2 Å away. Where it's over 0.1 eV the lower, those comparisons leave out the other methods' values that involve this charge, as a film's means always do. They leave out those values in every method where HSE06's hole didn't stay at the defect, and r²SCAN's lies over 0.2 eV above one that spread or went elsewhere. A formation energy has the Fermi level at the same method's conduction edge and has Kumagai and Oba's correction for a charge's images. A level (q/q′) is the Fermi level at which those charges' lowest forms tie. Unless they say otherwise, levels are counted from the same method's conduction edge in the perfect cell, with its atoms at rest, so a positive one is in the band. The valence edge is that cell's highest filled level, and a level under it means that the holes would rather be in the band. Two charges' forms may lie at different places, and what is calculated from both then includes the energy of that move. A site that has no such form, as one that traps nothing, has no value. Two sites that lead to one form count once. The methods share their sites, so they can agree on a difference that is only the sites' scatter. At 30 sites of ten such defects in three compositions, r²SCAN's search was repeated with up to twice the starts and other random shakes. Of their 55 forms, 51 kept their energy within 0.05 eV. The other four differed by 0.3 to 0.5 eV (20 to 35% of r²SCAN's mean gap), two each way, so a search can miss a lower form. In cells four times as large, relaxed again in r²SCAN at the lower cutoff and with no new search, 55 formation energies moved by 0.13 eV, and 39 levels by 0.12 (root mean squares; both about 9% of that gap). Those of charged added O, of two holes and of two trapped electrons moved by up to 0.5. One lone hole spread further there. At the same structures, 16 r²SCAN levels differed in VASP by 0.04 eV, and 47 formation energies by 0.08 (root mean squares; 3 and 6% of that gap). From each method's conduction edge, 27 two-electron levels of added O, and of N, F or Cl in an O's place, lay on average 0.60 eV higher in r²SCAN than in the RPA with G₀W₀'s edge, and 0.42 higher in HSE06 (20 and 14% of G₀W₀'s gap). DD-PBE0's and HISS's differed from the RPA's by 2 and 4% of it (root mean squares). No energy or level of this defect in an amorphous film was compared with a measurement, so those and their trends with composition are unchecked. We found no sound measured energy of a peroxide of In, Ga or Zn. In crystals, the enthalpies of making Li₂O₂, SrO₂ and BaO₂ from their metals' oxides and O₂ were compared with measured ones, at 298 K and with r²SCAN's harmonic modes. HSE06's were too high by 0.29 eV for each added O (a root mean square; 49% of their size), which misses our bar of 0.2 eV, DD-PBE0's by 49%, HISS's by 41% and r²SCAN's by 27%. HSE06's changes between metals were off by 17% of the measured changes, within our bar of 50%. In crystalline β-Ga₂O₃ a spin resonance is put down to a hole that traps itself on one O, though that is disputed. r²SCAN's search found none there, which is a miss. HSE06's direct relaxation was added after that, and so doesn't count, but traps one, with its level 0.14 eV (3% of the gap) over the valence edge. HSE06's gap of amorphous InGaZnO₄ is 21% under measured ones, and DD-PBE0's and HISS's are 8 to 9% over."], "members": [{"member": "In:Ga:Zn = 0:1:2, cooled at 30 K/ps", "note": "Over 6 of 7 sites, with a standard error of about 0.06.", "HSE06, relaxed": -2.41}, {"member": "In:Ga:Zn = 1:3:6, cooled at 10 K/ps", "note": "Over 8 of 8 sites, with a standard error of about 0.06.", "HSE06, relaxed": -2.24}, {"member": "In:Ga:Zn = 1:1:2, cooled at 30 K/ps", "note": "Over 8 of 8 sites, with a standard error of about 0.05.", "HSE06, relaxed": -1.98}, {"member": "In:Ga:Zn = 2:1:2, cooled at 10 K/ps", "note": "Over 7 of 7 sites, with a standard error of about 0.06.", "HSE06, relaxed": -1.82}, {"member": "In:Ga:Zn = 3:1:2, cooled at 10 K/ps", "note": "Over 7 of 7 sites, with a standard error of about 0.09.", "HSE06, relaxed": -1.61}]}, {"quantity": "the mean over sites of the level (+2/0) over the valence edge, in eV", "methods_and_checks": ["Plane-wave PAW DFT in our DFT code, in periodic amorphous cells of about 72 metal atoms that a learned potential quenched and r²SCAN relaxed. r²SCAN found the structures, and the hybrids are single points there. DD-PBE0 has 1/ε∞ of exact exchange, and HISS is a double range-separated hybrid. Each site is an O that was chosen for having the largest share of its cell's highest filled level in r²SCAN. \"HSE06, relaxed\" is no single point, but has each structure converged again in HSE06. At each charge DFT relaxed starting structures about the site. Where a first round of those gave a form of the wanted sort, with an even number of electrons, a learned potential proposed more. The lowest form of that sort was taken, which needn't be the lowest in the cell. Where hops were searched, it then settled, step by step, into any lower minimum that it reaches with its charge kept, either over less than 0.2 eV or, if that minimum is no hop away, by a way no higher than its lowest hop. The film wasn't annealed about it. No atom comes or goes, and charge 0 is the perfect film. At +2 two O are bonded, as a peroxide. The first starts lay within about 3.5 Å of the chosen O, and were followed wherever they relaxed to. At +1 one hole is trapped, within 4.2 Å of the chosen O, and may lie on other atoms. A single hole counts as trapped if two atoms have at least 0.45 of its spin in r²SCAN, by Hirshfeld's moments. r²SCAN tends to spread a hole, and to distort the film too little about it. It may find none where a hybrid would, and the hybrids' single points may bind one too weakly. That, or a missed form, would make the correlation energy U too low. So a hole was also relaxed in HSE06 directly, with the metals pushed back from one O near the defect, and the spin set there. It began from r²SCAN's lowest minimum, or from the form with no hole, and r²SCAN's starts may include its result. In \"HSE06, relaxed\", levels and comparisons between sites take the lower of the two forms, unless that hole went over 4.2 Å away. Where it's over 0.1 eV the lower, those comparisons leave out the other methods' values that involve this charge, as a film's means always do. They leave out those values in every method where HSE06's hole didn't stay at the defect, and r²SCAN's lies over 0.2 eV above one that spread or went elsewhere. A formation energy has the Fermi level at the same method's conduction edge and has Kumagai and Oba's correction for a charge's images. A level (q/q′) is the Fermi level at which those charges' lowest forms tie. Unless they say otherwise, levels are counted from the same method's conduction edge in the perfect cell, with its atoms at rest, so a positive one is in the band. The valence edge is that cell's highest filled level, and a level under it means that the holes would rather be in the band. Two charges' forms may lie at different places, and what is calculated from both then includes the energy of that move. A site that has no such form, as one that traps nothing, has no value. Two sites that lead to one form count once. The methods share their sites, so they can agree on a difference that is only the sites' scatter. At 30 sites of ten such defects in three compositions, r²SCAN's search was repeated with up to twice the starts and other random shakes. Of their 55 forms, 51 kept their energy within 0.05 eV. The other four differed by 0.3 to 0.5 eV (20 to 35% of r²SCAN's mean gap), two each way, so a search can miss a lower form. In cells four times as large, relaxed again in r²SCAN at the lower cutoff and with no new search, 55 formation energies moved by 0.13 eV, and 39 levels by 0.12 (root mean squares; both about 9% of that gap). Those of charged added O, of two holes and of two trapped electrons moved by up to 0.5. One lone hole spread further there. At the same structures, 16 r²SCAN levels differed in VASP by 0.04 eV, and 47 formation energies by 0.08 (root mean squares; 3 and 6% of that gap). From each method's conduction edge, 27 two-electron levels of added O, and of N, F or Cl in an O's place, lay on average 0.60 eV higher in r²SCAN than in the RPA with G₀W₀'s edge, and 0.42 higher in HSE06 (20 and 14% of G₀W₀'s gap). DD-PBE0's and HISS's differed from the RPA's by 2 and 4% of it (root mean squares). No energy or level of this defect in an amorphous film was compared with a measurement, so those and their trends with composition are unchecked. We found no sound measured energy of a peroxide of In, Ga or Zn. In crystals, the enthalpies of making Li₂O₂, SrO₂ and BaO₂ from their metals' oxides and O₂ were compared with measured ones, at 298 K and with r²SCAN's harmonic modes. HSE06's were too high by 0.29 eV for each added O (a root mean square; 49% of their size), which misses our bar of 0.2 eV, DD-PBE0's by 49%, HISS's by 41% and r²SCAN's by 27%. HSE06's changes between metals were off by 17% of the measured changes, within our bar of 50%. In crystalline β-Ga₂O₃ a spin resonance is put down to a hole that traps itself on one O, though that is disputed. r²SCAN's search found none there, which is a miss. HSE06's direct relaxation was added after that, and so doesn't count, but traps one, with its level 0.14 eV (3% of the gap) over the valence edge. HSE06's gap of amorphous InGaZnO₄ is 21% under measured ones, and DD-PBE0's and HISS's are 8 to 9% over."], "members": [{"member": "In:Ga:Zn = 0:1:2, cooled at 30 K/ps", "note": "Over 7 of 7 sites, with a standard error of about 0.11.", "r²SCAN": -0.39, "HSE06": 0.57, "DD-PBE0": 1.27, "HISS": 1.05, "HSE06, relaxed": 0.59}, {"member": "In:Ga:Zn = 1:3:6, cooled at 10 K/ps", "note": "Over 8 of 8 sites, with a standard error of about 0.10.", "r²SCAN": -0.31, "HSE06": 0.64, "DD-PBE0": 1.24, "HISS": 1.08, "HSE06, relaxed": 0.67}, {"member": "In:Ga:Zn = 1:1:2, cooled at 30 K/ps", "note": "Over 8 of 8 sites, with a standard error of about 0.05.", "r²SCAN": -0.23, "HSE06": 0.69, "DD-PBE0": 1.24, "HISS": 1.12, "HSE06, relaxed": 0.71}, {"member": "In:Ga:Zn = 2:1:2, cooled at 10 K/ps", "note": "Over 7 of 7 sites, with a standard error of about 0.11.", "r²SCAN": -0.07, "HSE06": 0.85, "DD-PBE0": 1.32, "HISS": 1.3, "HSE06, relaxed": 0.88}, {"member": "In:Ga:Zn = 3:1:2, cooled at 10 K/ps", "note": "Over 6 of 7 sites, with a standard error of about 0.05.", "r²SCAN": -0.03, "HSE06": 0.91, "DD-PBE0": 1.36, "HISS": 1.38, "HSE06, relaxed": 0.92}], "agreement": {"margin": 0.16, "all methods": {"on_each_member's_sign": {"agree": 0, "disagree": 3, "too_close_to_tell": 2}, "on_each_pair's_order": {"agree": 0, "disagree": 0, "too_close_to_tell": 10}}, "HSE06 against r²SCAN": {"on_each_member's_sign": {"agree": 0, "disagree": 3, "too_close_to_tell": 2}, "on_each_pair's_order": {"agree": 5, "disagree": 0, "too_close_to_tell": 5}, "mean_difference": 0.938, "mean_absolute_difference_as_percent_of_the_mean_size": 455.3, "mean_absolute_difference_in_changes_between_members_as_percent_of_their_mean_size": 11.5}, "DD-PBE0 against r²SCAN": {"on_each_member's_sign": {"agree": 0, "disagree": 3, "too_close_to_tell": 2}, "on_each_pair's_order": {"agree": 0, "disagree": 0, "too_close_to_tell": 10}, "mean_difference": 1.49, "mean_absolute_difference_as_percent_of_the_mean_size": 724.3, "mean_absolute_difference_in_changes_between_members_as_percent_of_their_mean_size": 72.9}, "HISS against r²SCAN": {"on_each_member's_sign": {"agree": 0, "disagree": 3, "too_close_to_tell": 2}, "on_each_pair's_order": {"agree": 5, "disagree": 0, "too_close_to_tell": 5}, "mean_difference": 1.39, "mean_absolute_difference_as_percent_of_the_mean_size": 675.7, "mean_absolute_difference_in_changes_between_members_as_percent_of_their_mean_size": 22.9}, "HSE06, relaxed against r²SCAN": {"on_each_member's_sign": {"agree": 0, "disagree": 3, "too_close_to_tell": 2}, "on_each_pair's_order": {"agree": 5, "disagree": 0, "too_close_to_tell": 5}, "mean_difference": 0.96, "mean_absolute_difference_as_percent_of_the_mean_size": 466.0, "mean_absolute_difference_in_changes_between_members_as_percent_of_their_mean_size": 11.5}}}, {"quantity": "the mean over sites of the level (+2/+1) over the valence edge, in eV", "methods_and_checks": ["Plane-wave PAW DFT in our DFT code, in periodic amorphous cells of about 72 metal atoms that a learned potential quenched and r²SCAN relaxed. r²SCAN found the structures, and the hybrids are single points there. DD-PBE0 has 1/ε∞ of exact exchange, and HISS is a double range-separated hybrid. Each site is an O that was chosen for having the largest share of its cell's highest filled level in r²SCAN. \"HSE06, relaxed\" is no single point, but has each structure converged again in HSE06. At each charge DFT relaxed starting structures about the site. Where a first round of those gave a form of the wanted sort, with an even number of electrons, a learned potential proposed more. The lowest form of that sort was taken, which needn't be the lowest in the cell. Where hops were searched, it then settled, step by step, into any lower minimum that it reaches with its charge kept, either over less than 0.2 eV or, if that minimum is no hop away, by a way no higher than its lowest hop. The film wasn't annealed about it. No atom comes or goes, and charge 0 is the perfect film. At +2 two O are bonded, as a peroxide. The first starts lay within about 3.5 Å of the chosen O, and were followed wherever they relaxed to. At +1 one hole is trapped, within 4.2 Å of the chosen O, and may lie on other atoms. A single hole counts as trapped if two atoms have at least 0.45 of its spin in r²SCAN, by Hirshfeld's moments. r²SCAN tends to spread a hole, and to distort the film too little about it. It may find none where a hybrid would, and the hybrids' single points may bind one too weakly. That, or a missed form, would make the correlation energy U too low. So a hole was also relaxed in HSE06 directly, with the metals pushed back from one O near the defect, and the spin set there. It began from r²SCAN's lowest minimum, or from the form with no hole, and r²SCAN's starts may include its result. In \"HSE06, relaxed\", levels and comparisons between sites take the lower of the two forms, unless that hole went over 4.2 Å away. Where it's over 0.1 eV the lower, those comparisons leave out the other methods' values that involve this charge, as a film's means always do. They leave out those values in every method where HSE06's hole didn't stay at the defect, and r²SCAN's lies over 0.2 eV above one that spread or went elsewhere. A formation energy has the Fermi level at the same method's conduction edge and has Kumagai and Oba's correction for a charge's images. A level (q/q′) is the Fermi level at which those charges' lowest forms tie. Unless they say otherwise, levels are counted from the same method's conduction edge in the perfect cell, with its atoms at rest, so a positive one is in the band. The valence edge is that cell's highest filled level, and a level under it means that the holes would rather be in the band. Two charges' forms may lie at different places, and what is calculated from both then includes the energy of that move. A site that has no such form, as one that traps nothing, has no value. Two sites that lead to one form count once. The methods share their sites, so they can agree on a difference that is only the sites' scatter. At 30 sites of ten such defects in three compositions, r²SCAN's search was repeated with up to twice the starts and other random shakes. Of their 55 forms, 51 kept their energy within 0.05 eV. The other four differed by 0.3 to 0.5 eV (20 to 35% of r²SCAN's mean gap), two each way, so a search can miss a lower form. In cells four times as large, relaxed again in r²SCAN at the lower cutoff and with no new search, 55 formation energies moved by 0.13 eV, and 39 levels by 0.12 (root mean squares; both about 9% of that gap). Those of charged added O, of two holes and of two trapped electrons moved by up to 0.5. One lone hole spread further there. At the same structures, 16 r²SCAN levels differed in VASP by 0.04 eV, and 47 formation energies by 0.08 (root mean squares; 3 and 6% of that gap). From each method's conduction edge, 27 two-electron levels of added O, and of N, F or Cl in an O's place, lay on average 0.60 eV higher in r²SCAN than in the RPA with G₀W₀'s edge, and 0.42 higher in HSE06 (20 and 14% of G₀W₀'s gap). DD-PBE0's and HISS's differed from the RPA's by 2 and 4% of it (root mean squares). No energy or level of this defect in an amorphous film was compared with a measurement, so those and their trends with composition are unchecked. We found no sound measured energy of a peroxide of In, Ga or Zn. In crystals, the enthalpies of making Li₂O₂, SrO₂ and BaO₂ from their metals' oxides and O₂ were compared with measured ones, at 298 K and with r²SCAN's harmonic modes. HSE06's were too high by 0.29 eV for each added O (a root mean square; 49% of their size), which misses our bar of 0.2 eV, DD-PBE0's by 49%, HISS's by 41% and r²SCAN's by 27%. HSE06's changes between metals were off by 17% of the measured changes, within our bar of 50%. In crystalline β-Ga₂O₃ a spin resonance is put down to a hole that traps itself on one O, though that is disputed. r²SCAN's search found none there, which is a miss. HSE06's direct relaxation was added after that, and so doesn't count, but traps one, with its level 0.14 eV (3% of the gap) over the valence edge. HSE06's gap of amorphous InGaZnO₄ is 21% under measured ones, and DD-PBE0's and HISS's are 8 to 9% over."], "members": [{"member": "In:Ga:Zn = 0:1:2, cooled at 30 K/ps", "note": "Over 6 of 7 sites, with a standard error of about 0.23.", "HSE06, relaxed": 0.74}, {"member": "In:Ga:Zn = 1:3:6, cooled at 10 K/ps", "note": "Over 8 of 8 sites, with a standard error of about 0.16.", "HSE06, relaxed": 0.91}, {"member": "In:Ga:Zn = 1:1:2, cooled at 30 K/ps", "note": "Over 8 of 8 sites, with a standard error of about 0.08.", "HSE06, relaxed": 0.87}, {"member": "In:Ga:Zn = 2:1:2, cooled at 10 K/ps", "note": "Over 7 of 7 sites, with a standard error of about 0.16.", "HSE06, relaxed": 1.19}, {"member": "In:Ga:Zn = 3:1:2, cooled at 10 K/ps", "note": "Over 6 of 7 sites, with a standard error of about 0.13.", "HSE06, relaxed": 1.16}]}, {"quantity": "the mean over sites of the level (+1/0) over the valence edge, in eV", "methods_and_checks": ["Plane-wave PAW DFT in our DFT code, in periodic amorphous cells of about 72 metal atoms that a learned potential quenched and r²SCAN relaxed. r²SCAN found the structures, and the hybrids are single points there. DD-PBE0 has 1/ε∞ of exact exchange, and HISS is a double range-separated hybrid. Each site is an O that was chosen for having the largest share of its cell's highest filled level in r²SCAN. \"HSE06, relaxed\" is no single point, but has each structure converged again in HSE06. At each charge DFT relaxed starting structures about the site. Where a first round of those gave a form of the wanted sort, with an even number of electrons, a learned potential proposed more. The lowest form of that sort was taken, which needn't be the lowest in the cell. Where hops were searched, it then settled, step by step, into any lower minimum that it reaches with its charge kept, either over less than 0.2 eV or, if that minimum is no hop away, by a way no higher than its lowest hop. The film wasn't annealed about it. No atom comes or goes, and charge 0 is the perfect film. At +2 two O are bonded, as a peroxide. The first starts lay within about 3.5 Å of the chosen O, and were followed wherever they relaxed to. At +1 one hole is trapped, within 4.2 Å of the chosen O, and may lie on other atoms. A single hole counts as trapped if two atoms have at least 0.45 of its spin in r²SCAN, by Hirshfeld's moments. r²SCAN tends to spread a hole, and to distort the film too little about it. It may find none where a hybrid would, and the hybrids' single points may bind one too weakly. That, or a missed form, would make the correlation energy U too low. So a hole was also relaxed in HSE06 directly, with the metals pushed back from one O near the defect, and the spin set there. It began from r²SCAN's lowest minimum, or from the form with no hole, and r²SCAN's starts may include its result. In \"HSE06, relaxed\", levels and comparisons between sites take the lower of the two forms, unless that hole went over 4.2 Å away. Where it's over 0.1 eV the lower, those comparisons leave out the other methods' values that involve this charge, as a film's means always do. They leave out those values in every method where HSE06's hole didn't stay at the defect, and r²SCAN's lies over 0.2 eV above one that spread or went elsewhere. A formation energy has the Fermi level at the same method's conduction edge and has Kumagai and Oba's correction for a charge's images. A level (q/q′) is the Fermi level at which those charges' lowest forms tie. Unless they say otherwise, levels are counted from the same method's conduction edge in the perfect cell, with its atoms at rest, so a positive one is in the band. The valence edge is that cell's highest filled level, and a level under it means that the holes would rather be in the band. Two charges' forms may lie at different places, and what is calculated from both then includes the energy of that move. A site that has no such form, as one that traps nothing, has no value. Two sites that lead to one form count once. The methods share their sites, so they can agree on a difference that is only the sites' scatter. At 30 sites of ten such defects in three compositions, r²SCAN's search was repeated with up to twice the starts and other random shakes. Of their 55 forms, 51 kept their energy within 0.05 eV. The other four differed by 0.3 to 0.5 eV (20 to 35% of r²SCAN's mean gap), two each way, so a search can miss a lower form. In cells four times as large, relaxed again in r²SCAN at the lower cutoff and with no new search, 55 formation energies moved by 0.13 eV, and 39 levels by 0.12 (root mean squares; both about 9% of that gap). Those of charged added O, of two holes and of two trapped electrons moved by up to 0.5. One lone hole spread further there. At the same structures, 16 r²SCAN levels differed in VASP by 0.04 eV, and 47 formation energies by 0.08 (root mean squares; 3 and 6% of that gap). From each method's conduction edge, 27 two-electron levels of added O, and of N, F or Cl in an O's place, lay on average 0.60 eV higher in r²SCAN than in the RPA with G₀W₀'s edge, and 0.42 higher in HSE06 (20 and 14% of G₀W₀'s gap). DD-PBE0's and HISS's differed from the RPA's by 2 and 4% of it (root mean squares). No energy or level of this defect in an amorphous film was compared with a measurement, so those and their trends with composition are unchecked. We found no sound measured energy of a peroxide of In, Ga or Zn. In crystals, the enthalpies of making Li₂O₂, SrO₂ and BaO₂ from their metals' oxides and O₂ were compared with measured ones, at 298 K and with r²SCAN's harmonic modes. HSE06's were too high by 0.29 eV for each added O (a root mean square; 49% of their size), which misses our bar of 0.2 eV, DD-PBE0's by 49%, HISS's by 41% and r²SCAN's by 27%. HSE06's changes between metals were off by 17% of the measured changes, within our bar of 50%. In crystalline β-Ga₂O₃ a spin resonance is put down to a hole that traps itself on one O, though that is disputed. r²SCAN's search found none there, which is a miss. HSE06's direct relaxation was added after that, and so doesn't count, but traps one, with its level 0.14 eV (3% of the gap) over the valence edge. HSE06's gap of amorphous InGaZnO₄ is 21% under measured ones, and DD-PBE0's and HISS's are 8 to 9% over."], "members": [{"member": "In:Ga:Zn = 0:1:2, cooled at 30 K/ps", "note": "Over 6 of 7 sites, with a standard error of about 0.05.", "HSE06, relaxed": 0.38}, {"member": "In:Ga:Zn = 1:3:6, cooled at 10 K/ps", "note": "Over 8 of 8 sites, with a standard error of about 0.05.", "HSE06, relaxed": 0.42}, {"member": "In:Ga:Zn = 1:1:2, cooled at 30 K/ps", "note": "Over 8 of 8 sites, with a standard error of about 0.05.", "HSE06, relaxed": 0.56}, {"member": "In:Ga:Zn = 2:1:2, cooled at 10 K/ps", "note": "Over 7 of 7 sites, with a standard error of about 0.07.", "HSE06, relaxed": 0.58}, {"member": "In:Ga:Zn = 3:1:2, cooled at 10 K/ps", "note": "Over 7 of 7 sites, with a standard error of about 0.07.", "HSE06, relaxed": 0.63}]}, {"quantity": "the mean over sites of the correlation energy U, which is the second electron's level less the first's, in eV", "methods_and_checks": ["Plane-wave PAW DFT in our DFT code, in periodic amorphous cells of about 72 metal atoms that a learned potential quenched and r²SCAN relaxed. r²SCAN found the structures, and the hybrids are single points there. DD-PBE0 has 1/ε∞ of exact exchange, and HISS is a double range-separated hybrid. Each site is an O that was chosen for having the largest share of its cell's highest filled level in r²SCAN. \"HSE06, relaxed\" is no single point, but has each structure converged again in HSE06. At each charge DFT relaxed starting structures about the site. Where a first round of those gave a form of the wanted sort, with an even number of electrons, a learned potential proposed more. The lowest form of that sort was taken, which needn't be the lowest in the cell. Where hops were searched, it then settled, step by step, into any lower minimum that it reaches with its charge kept, either over less than 0.2 eV or, if that minimum is no hop away, by a way no higher than its lowest hop. The film wasn't annealed about it. No atom comes or goes, and charge 0 is the perfect film. At +2 two O are bonded, as a peroxide. The first starts lay within about 3.5 Å of the chosen O, and were followed wherever they relaxed to. At +1 one hole is trapped, within 4.2 Å of the chosen O, and may lie on other atoms. A single hole counts as trapped if two atoms have at least 0.45 of its spin in r²SCAN, by Hirshfeld's moments. r²SCAN tends to spread a hole, and to distort the film too little about it. It may find none where a hybrid would, and the hybrids' single points may bind one too weakly. That, or a missed form, would make the correlation energy U too low. So a hole was also relaxed in HSE06 directly, with the metals pushed back from one O near the defect, and the spin set there. It began from r²SCAN's lowest minimum, or from the form with no hole, and r²SCAN's starts may include its result. In \"HSE06, relaxed\", levels and comparisons between sites take the lower of the two forms, unless that hole went over 4.2 Å away. Where it's over 0.1 eV the lower, those comparisons leave out the other methods' values that involve this charge, as a film's means always do. They leave out those values in every method where HSE06's hole didn't stay at the defect, and r²SCAN's lies over 0.2 eV above one that spread or went elsewhere. A formation energy has the Fermi level at the same method's conduction edge and has Kumagai and Oba's correction for a charge's images. A level (q/q′) is the Fermi level at which those charges' lowest forms tie. Unless they say otherwise, levels are counted from the same method's conduction edge in the perfect cell, with its atoms at rest, so a positive one is in the band. The valence edge is that cell's highest filled level, and a level under it means that the holes would rather be in the band. Two charges' forms may lie at different places, and what is calculated from both then includes the energy of that move. A site that has no such form, as one that traps nothing, has no value. Two sites that lead to one form count once. The methods share their sites, so they can agree on a difference that is only the sites' scatter. At 30 sites of ten such defects in three compositions, r²SCAN's search was repeated with up to twice the starts and other random shakes. Of their 55 forms, 51 kept their energy within 0.05 eV. The other four differed by 0.3 to 0.5 eV (20 to 35% of r²SCAN's mean gap), two each way, so a search can miss a lower form. In cells four times as large, relaxed again in r²SCAN at the lower cutoff and with no new search, 55 formation energies moved by 0.13 eV, and 39 levels by 0.12 (root mean squares; both about 9% of that gap). Those of charged added O, of two holes and of two trapped electrons moved by up to 0.5. One lone hole spread further there. At the same structures, 16 r²SCAN levels differed in VASP by 0.04 eV, and 47 formation energies by 0.08 (root mean squares; 3 and 6% of that gap). From each method's conduction edge, 27 two-electron levels of added O, and of N, F or Cl in an O's place, lay on average 0.60 eV higher in r²SCAN than in the RPA with G₀W₀'s edge, and 0.42 higher in HSE06 (20 and 14% of G₀W₀'s gap). DD-PBE0's and HISS's differed from the RPA's by 2 and 4% of it (root mean squares). No energy or level of this defect in an amorphous film was compared with a measurement, so those and their trends with composition are unchecked. We found no sound measured energy of a peroxide of In, Ga or Zn. In crystals, the enthalpies of making Li₂O₂, SrO₂ and BaO₂ from their metals' oxides and O₂ were compared with measured ones, at 298 K and with r²SCAN's harmonic modes. HSE06's were too high by 0.29 eV for each added O (a root mean square; 49% of their size), which misses our bar of 0.2 eV, DD-PBE0's by 49%, HISS's by 41% and r²SCAN's by 27%. HSE06's changes between metals were off by 17% of the measured changes, within our bar of 50%. In crystalline β-Ga₂O₃ a spin resonance is put down to a hole that traps itself on one O, though that is disputed. r²SCAN's search found none there, which is a miss. HSE06's direct relaxation was added after that, and so doesn't count, but traps one, with its level 0.14 eV (3% of the gap) over the valence edge. HSE06's gap of amorphous InGaZnO₄ is 21% under measured ones, and DD-PBE0's and HISS's are 8 to 9% over."], "members": [{"member": "In:Ga:Zn = 0:1:2, cooled at 30 K/ps", "note": "Over 6 of 7 sites, with a standard error of about 0.22.", "HSE06, relaxed": -0.36}, {"member": "In:Ga:Zn = 1:3:6, cooled at 10 K/ps", "note": "Over 8 of 8 sites, with a standard error of about 0.14.", "HSE06, relaxed": -0.49}, {"member": "In:Ga:Zn = 1:1:2, cooled at 30 K/ps", "note": "Over 8 of 8 sites, with a standard error of about 0.11.", "HSE06, relaxed": -0.3}, {"member": "In:Ga:Zn = 2:1:2, cooled at 10 K/ps", "note": "Over 7 of 7 sites, with a standard error of about 0.12.", "HSE06, relaxed": -0.61}, {"member": "In:Ga:Zn = 3:1:2, cooled at 10 K/ps", "note": "Over 6 of 7 sites, with a standard error of about 0.17.", "HSE06, relaxed": -0.48}]}, {"quantity": "the mean over sites of the formation energy at charge +2, in eV", "methods_and_checks": ["Plane-wave PAW DFT in our DFT code, in periodic amorphous cells of about 72 metal atoms that a learned potential quenched and r²SCAN relaxed. r²SCAN found the structures, and the hybrids are single points there. DD-PBE0 has 1/ε∞ of exact exchange, and HISS is a double range-separated hybrid. Each site is an O that was chosen for having the largest share of its cell's highest filled level in r²SCAN. \"HSE06, relaxed\" is no single point, but has each structure converged again in HSE06. At each charge DFT relaxed starting structures about the site. Where a first round of those gave a form of the wanted sort, with an even number of electrons, a learned potential proposed more. The lowest form of that sort was taken, which needn't be the lowest in the cell. Where hops were searched, it then settled, step by step, into any lower minimum that it reaches with its charge kept, either over less than 0.2 eV or, if that minimum is no hop away, by a way no higher than its lowest hop. The film wasn't annealed about it. No atom comes or goes, and charge 0 is the perfect film. At +2 two O are bonded, as a peroxide. The first starts lay within about 3.5 Å of the chosen O, and were followed wherever they relaxed to. At +1 one hole is trapped, within 4.2 Å of the chosen O, and may lie on other atoms. A single hole counts as trapped if two atoms have at least 0.45 of its spin in r²SCAN, by Hirshfeld's moments. r²SCAN tends to spread a hole, and to distort the film too little about it. It may find none where a hybrid would, and the hybrids' single points may bind one too weakly. That, or a missed form, would make the correlation energy U too low. So a hole was also relaxed in HSE06 directly, with the metals pushed back from one O near the defect, and the spin set there. It began from r²SCAN's lowest minimum, or from the form with no hole, and r²SCAN's starts may include its result. In \"HSE06, relaxed\", levels and comparisons between sites take the lower of the two forms, unless that hole went over 4.2 Å away. Where it's over 0.1 eV the lower, those comparisons leave out the other methods' values that involve this charge, as a film's means always do. They leave out those values in every method where HSE06's hole didn't stay at the defect, and r²SCAN's lies over 0.2 eV above one that spread or went elsewhere. A formation energy has the Fermi level at the same method's conduction edge and has Kumagai and Oba's correction for a charge's images. A level (q/q′) is the Fermi level at which those charges' lowest forms tie. Unless they say otherwise, levels are counted from the same method's conduction edge in the perfect cell, with its atoms at rest, so a positive one is in the band. The valence edge is that cell's highest filled level, and a level under it means that the holes would rather be in the band. Two charges' forms may lie at different places, and what is calculated from both then includes the energy of that move. A site that has no such form, as one that traps nothing, has no value. Two sites that lead to one form count once. The methods share their sites, so they can agree on a difference that is only the sites' scatter. At 30 sites of ten such defects in three compositions, r²SCAN's search was repeated with up to twice the starts and other random shakes. Of their 55 forms, 51 kept their energy within 0.05 eV. The other four differed by 0.3 to 0.5 eV (20 to 35% of r²SCAN's mean gap), two each way, so a search can miss a lower form. In cells four times as large, relaxed again in r²SCAN at the lower cutoff and with no new search, 55 formation energies moved by 0.13 eV, and 39 levels by 0.12 (root mean squares; both about 9% of that gap). Those of charged added O, of two holes and of two trapped electrons moved by up to 0.5. One lone hole spread further there. At the same structures, 16 r²SCAN levels differed in VASP by 0.04 eV, and 47 formation energies by 0.08 (root mean squares; 3 and 6% of that gap). From each method's conduction edge, 27 two-electron levels of added O, and of N, F or Cl in an O's place, lay on average 0.60 eV higher in r²SCAN than in the RPA with G₀W₀'s edge, and 0.42 higher in HSE06 (20 and 14% of G₀W₀'s gap). DD-PBE0's and HISS's differed from the RPA's by 2 and 4% of it (root mean squares). No energy or level of this defect in an amorphous film was compared with a measurement, so those and their trends with composition are unchecked. We found no sound measured energy of a peroxide of In, Ga or Zn. In crystals, the enthalpies of making Li₂O₂, SrO₂ and BaO₂ from their metals' oxides and O₂ were compared with measured ones, at 298 K and with r²SCAN's harmonic modes. HSE06's were too high by 0.29 eV for each added O (a root mean square; 49% of their size), which misses our bar of 0.2 eV, DD-PBE0's by 49%, HISS's by 41% and r²SCAN's by 27%. HSE06's changes between metals were off by 17% of the measured changes, within our bar of 50%. In crystalline β-Ga₂O₃ a spin resonance is put down to a hole that traps itself on one O, though that is disputed. r²SCAN's search found none there, which is a miss. HSE06's direct relaxation was added after that, and so doesn't count, but traps one, with its level 0.14 eV (3% of the gap) over the valence edge. HSE06's gap of amorphous InGaZnO₄ is 21% under measured ones, and DD-PBE0's and HISS's are 8 to 9% over."], "members": [{"member": "In:Ga:Zn = 0:1:2, cooled at 30 K/ps", "note": "Over 7 of 7 sites, with a standard error of about 0.21.", "r²SCAN": 3.79, "HSE06": 4.33, "DD-PBE0": 5.36, "HISS": 5.16, "HSE06, relaxed": 4.33}, {"member": "In:Ga:Zn = 1:3:6, cooled at 10 K/ps", "note": "Over 8 of 8 sites, with a standard error of about 0.17.", "r²SCAN": 3.49, "HSE06": 3.97, "DD-PBE0": 4.91, "HISS": 4.88, "HSE06, relaxed": 3.99}, {"member": "In:Ga:Zn = 1:1:2, cooled at 30 K/ps", "note": "Over 8 of 8 sites, with a standard error of about 0.08.", "r²SCAN": 3.18, "HSE06": 3.61, "DD-PBE0": 4.48, "HISS": 4.57, "HSE06, relaxed": 3.66}, {"member": "In:Ga:Zn = 2:1:2, cooled at 10 K/ps", "note": "Over 7 of 7 sites, with a standard error of about 0.20.", "r²SCAN": 2.6, "HSE06": 2.98, "DD-PBE0": 3.72, "HISS": 3.92, "HSE06, relaxed": 3.03}, {"member": "In:Ga:Zn = 3:1:2, cooled at 10 K/ps", "note": "Over 6 of 7 sites, with a standard error of about 0.12.", "r²SCAN": 2.24, "HSE06": 2.51, "DD-PBE0": 3.2, "HISS": 3.39, "HSE06, relaxed": 2.59}], "agreement": {"margin": 0.29, "all methods": {"on_each_member's_sign": {"agree": 5, "disagree": 0}, "on_each_pair's_order": {"agree": 9, "disagree": 0, "too_close_to_tell": 1}}, "HSE06 against r²SCAN": {"on_each_member's_sign": {"agree": 5, "disagree": 0}, "on_each_pair's_order": {"agree": 10, "disagree": 0}, "mean_difference": 0.42, "mean_absolute_difference_as_percent_of_the_mean_size": 13.7, "mean_absolute_difference_in_changes_between_members_as_percent_of_their_mean_size": 16.0}, "DD-PBE0 against r²SCAN": {"on_each_member's_sign": {"agree": 5, "disagree": 0}, "on_each_pair's_order": {"agree": 10, "disagree": 0}, "mean_difference": 1.27, "mean_absolute_difference_as_percent_of_the_mean_size": 41.6, "mean_absolute_difference_in_changes_between_members_as_percent_of_their_mean_size": 38.1}, "HISS against r²SCAN": {"on_each_member's_sign": {"agree": 5, "disagree": 0}, "on_each_pair's_order": {"agree": 9, "disagree": 0, "too_close_to_tell": 1}, "mean_difference": 1.32, "mean_absolute_difference_as_percent_of_the_mean_size": 43.3, "mean_absolute_difference_in_changes_between_members_as_percent_of_their_mean_size": 13.8}, "HSE06, relaxed against r²SCAN": {"on_each_member's_sign": {"agree": 5, "disagree": 0}, "on_each_pair's_order": {"agree": 10, "disagree": 0}, "mean_difference": 0.46, "mean_absolute_difference_as_percent_of_the_mean_size": 15.0, "mean_absolute_difference_in_changes_between_members_as_percent_of_their_mean_size": 11.3}}}, {"quantity": "the mean over sites of the formation energy at charge +1, in eV", "methods_and_checks": ["Plane-wave PAW DFT in our DFT code, in periodic amorphous cells of about 72 metal atoms that a learned potential quenched and r²SCAN relaxed. r²SCAN found the structures, and the hybrids are single points there. DD-PBE0 has 1/ε∞ of exact exchange, and HISS is a double range-separated hybrid. Each site is an O that was chosen for having the largest share of its cell's highest filled level in r²SCAN. \"HSE06, relaxed\" is no single point, but has each structure converged again in HSE06. At each charge DFT relaxed starting structures about the site. Where a first round of those gave a form of the wanted sort, with an even number of electrons, a learned potential proposed more. The lowest form of that sort was taken, which needn't be the lowest in the cell. Where hops were searched, it then settled, step by step, into any lower minimum that it reaches with its charge kept, either over less than 0.2 eV or, if that minimum is no hop away, by a way no higher than its lowest hop. The film wasn't annealed about it. No atom comes or goes, and charge 0 is the perfect film. At +2 two O are bonded, as a peroxide. The first starts lay within about 3.5 Å of the chosen O, and were followed wherever they relaxed to. At +1 one hole is trapped, within 4.2 Å of the chosen O, and may lie on other atoms. A single hole counts as trapped if two atoms have at least 0.45 of its spin in r²SCAN, by Hirshfeld's moments. r²SCAN tends to spread a hole, and to distort the film too little about it. It may find none where a hybrid would, and the hybrids' single points may bind one too weakly. That, or a missed form, would make the correlation energy U too low. So a hole was also relaxed in HSE06 directly, with the metals pushed back from one O near the defect, and the spin set there. It began from r²SCAN's lowest minimum, or from the form with no hole, and r²SCAN's starts may include its result. In \"HSE06, relaxed\", levels and comparisons between sites take the lower of the two forms, unless that hole went over 4.2 Å away. Where it's over 0.1 eV the lower, those comparisons leave out the other methods' values that involve this charge, as a film's means always do. They leave out those values in every method where HSE06's hole didn't stay at the defect, and r²SCAN's lies over 0.2 eV above one that spread or went elsewhere. A formation energy has the Fermi level at the same method's conduction edge and has Kumagai and Oba's correction for a charge's images. A level (q/q′) is the Fermi level at which those charges' lowest forms tie. Unless they say otherwise, levels are counted from the same method's conduction edge in the perfect cell, with its atoms at rest, so a positive one is in the band. The valence edge is that cell's highest filled level, and a level under it means that the holes would rather be in the band. Two charges' forms may lie at different places, and what is calculated from both then includes the energy of that move. A site that has no such form, as one that traps nothing, has no value. Two sites that lead to one form count once. The methods share their sites, so they can agree on a difference that is only the sites' scatter. At 30 sites of ten such defects in three compositions, r²SCAN's search was repeated with up to twice the starts and other random shakes. Of their 55 forms, 51 kept their energy within 0.05 eV. The other four differed by 0.3 to 0.5 eV (20 to 35% of r²SCAN's mean gap), two each way, so a search can miss a lower form. In cells four times as large, relaxed again in r²SCAN at the lower cutoff and with no new search, 55 formation energies moved by 0.13 eV, and 39 levels by 0.12 (root mean squares; both about 9% of that gap). Those of charged added O, of two holes and of two trapped electrons moved by up to 0.5. One lone hole spread further there. At the same structures, 16 r²SCAN levels differed in VASP by 0.04 eV, and 47 formation energies by 0.08 (root mean squares; 3 and 6% of that gap). From each method's conduction edge, 27 two-electron levels of added O, and of N, F or Cl in an O's place, lay on average 0.60 eV higher in r²SCAN than in the RPA with G₀W₀'s edge, and 0.42 higher in HSE06 (20 and 14% of G₀W₀'s gap). DD-PBE0's and HISS's differed from the RPA's by 2 and 4% of it (root mean squares). No energy or level of this defect in an amorphous film was compared with a measurement, so those and their trends with composition are unchecked. We found no sound measured energy of a peroxide of In, Ga or Zn. In crystals, the enthalpies of making Li₂O₂, SrO₂ and BaO₂ from their metals' oxides and O₂ were compared with measured ones, at 298 K and with r²SCAN's harmonic modes. HSE06's were too high by 0.29 eV for each added O (a root mean square; 49% of their size), which misses our bar of 0.2 eV, DD-PBE0's by 49%, HISS's by 41% and r²SCAN's by 27%. HSE06's changes between metals were off by 17% of the measured changes, within our bar of 50%. In crystalline β-Ga₂O₃ a spin resonance is put down to a hole that traps itself on one O, though that is disputed. r²SCAN's search found none there, which is a miss. HSE06's direct relaxation was added after that, and so doesn't count, but traps one, with its level 0.14 eV (3% of the gap) over the valence edge. HSE06's gap of amorphous InGaZnO₄ is 21% under measured ones, and DD-PBE0's and HISS's are 8 to 9% over."], "members": [{"member": "In:Ga:Zn = 0:1:2, cooled at 30 K/ps", "note": "Over 6 of 7 sites, with a standard error of about 0.06.", "HSE06, relaxed": 2.41}, {"member": "In:Ga:Zn = 1:3:6, cooled at 10 K/ps", "note": "Over 8 of 8 sites, with a standard error of about 0.06.", "HSE06, relaxed": 2.24}, {"member": "In:Ga:Zn = 1:1:2, cooled at 30 K/ps", "note": "Over 8 of 8 sites, with a standard error of about 0.05.", "HSE06, relaxed": 1.98}, {"member": "In:Ga:Zn = 2:1:2, cooled at 10 K/ps", "note": "Over 7 of 7 sites, with a standard error of about 0.06.", "HSE06, relaxed": 1.82}, {"member": "In:Ga:Zn = 3:1:2, cooled at 10 K/ps", "note": "Over 7 of 7 sites, with a standard error of about 0.09.", "HSE06, relaxed": 1.61}]}]}